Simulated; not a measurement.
{"formula": "Y2RhSn4", "space_group": "Amm2", "property": "optical response and colour of a metal", "method": {"name": "r²SCAN", "program": "dft", "known_error": "In our tests on 21 metals, its reflectance near 633 nm missed the measured one by 4 percentage points in the median, but by 19 to 28 in copper, TiN and AuAl₂, and in an earlier test by 38 in VN."}, "notes": ["The spectrum is that of independent particles, without local fields or spin–orbit coupling. The free electrons' damping isn't calculated, but taken as 0.1 eV. The transitions between bands are smeared by 0.1 eV, and their lifetimes, which would smooth peaks and dips, are left out.", "A reflectance is a flat surface's at normal incidence, and the colour is that of its mirror reflection in daylight. They and ε are means over polarisations. The film is free-standing and has that mean ε, and the sunlight is AM1.5G. The sphere is far smaller than the wavelength, and a value for a range is a mean over photon energy.", "The lowest plasmon is taken as the first energy at which ε₁ rises through zero with an ε₂ under 2, or under 5 if that zero is sharp. The strongest peak of energy loss can lie far higher. Over 8 eV ε₁ often grazes zero, so the plasmon can be many eV wide, and another zero could have counted. Its energy hasn't been tested against measurement."], "values": {"unscreened_plasma_energy_of_free_electrons_eV": 3.73, "least_unscreened_plasma_energy_over_polarisations_eV": 2.62, "polarisation_of_plasmon_and_onset": "along a", "lowest_plasmon_eV": 13.44, "interband_onset_eV": null, "reflectance_percent": {"450 nm": 50, "550 nm": 52, "633 nm": 52, "650 nm": 52}, "permittivity_at_633_nm": {"ε1": 4.6, "ε2": 22}, "interband_ε2": {"0.5 eV": 39, "0.75 eV": 39, "1 eV": 32, "1.25 eV": 20, "1.5 eV": 16, "2 eV": 21, "3 eV": 16, "5 eV": 8.7}, "colour_CIELAB": {"L*": 77, "a*": 0, "b*": 2, "C*": 2}, "sunlight_absorbed_by_an_opaque_piece_percent": 45, "daylight_through_a_10_nm_film_percent": 23, "width_of_hyperbolic_range_eV": 0.0, "absorption_of_a_small_sphere_in_water_um2_per_um3": {"400 to 700 nm": 14, "700 to 1350 nm": 6.3}, "mean_interband_ε2_from_800_to_2500_nm": 29}, "structure": {"cell": {"a": 4.458, "b": 4.471, "c": 17.355}, "sites": [["Y", "2a", 0, 0, 0], ["Y", "2b", 0.5, 0, 0.2128], ["Rh", "2a", 0, 0, 0.7924], ["Sn", "2a", 0, 0, 0.3681], ["Sn", "2a", 0, 0, 0.6466], ["Sn", "2b", 0.5, 0, 0.5376], ["Sn", "2b", 0.5, 0, 0.8678]], "relaxed_in": "r²SCAN", "starting_structure": "a guess, made by putting other elements into a structure that a learned potential had relaxed, and scaling its cell"}, "ground_state": {"method": "r²SCAN", "program": "dft", "energy_above_hull_meV_per_atom": 64, "magnetic_order": "none"}, "notes_on_the_results": {"notes": ["The free electrons' plasma energy is 3.73 eV (4.5 along a, 3.9 along b and 2.6 along c). The plasmon is given for light polarised along a, where the crystal conducts best. That polarisation's ε₁ first rises through zero at 1.42 eV, but with an ε₂ of 15 that is too damped to count as a plasmon. The lowest zero that is sharp, or has little loss, is the plasmon at 13.44 eV.", "Up to 8 eV, the mean ε₂ of the transitions between bands has a local peak of 21 at 2.0 eV. For light polarised along a, the ε₂ of the transitions between bands is already over 1 at 0.3 eV, the lowest energy that is looked at, so no onset is given. A clear window, in which it stays under 1 just above the plasmon, is looked for only where the plasmon lies under 5 eV.", "The absorption of a small sphere of it in water has no strong, clear peak between 0.5 and 5 eV, but rises to 61 μm² per μm³ by 5 eV. The sphere's plasmon needs ε₁ near −3.5 and a small ε₂.", "From 2.67 eV to 3.39 eV, ε₁ is negative for one polarisation and positive for another, and that is the widest of several such stretches. But to count as hyperbolic it has to be larger in size than ε₂ in both, and no such range is 0.05 eV wide. Within that stretch it comes nearest at 3.20 eV, where ε is −1.2 + 17i along a, 2.6 + 14i along b and −3.1 + 16i along c."]}, "run_times": {"this_property": ["r²SCAN single point with independent-particle optics (7 atoms, 384 k-points, 192-point k-mesh for the optics, 113 bands, k·p interpolation between the k-points): 91 s on 4 vCPUs (AMD EPYC)."]}}